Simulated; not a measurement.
{"step": "Ti(CH3C(CH2)CH3)I3* → TiI3* + CH3C(CH2)CH3*", "face": "γ-TiAl(110)", "about": "Part of a network of reactions for the thermal atomic layer deposition of TiAl on itself. The slab was cut from the crystal at rev-vdW-DF2's lattice (a = 2.808, c = 4.064 Å), and is 8.4 Å thick, with its lowest 57% of atoms held and Al outermost. Its indices are those of the usual four-atom cell, whose a is √2 times that one. In rev-vdW-DF2 it had the lowest surface energy, by only 1 to 3%, of 8 endings of 5 low-index faces that aren't polar, each in its smallest cell, at chemical potentials midway between those of the film's equilibria with its two neighbouring solids. In rev-vdW-DF2's tests of this slab with Cl, CO and an adatom, a finer k-mesh than the energies' moved an energy of adsorption by up to 0.02 eV (1.3%), a wider cell (where the site was the same) by 0.02 eV (1.4%), and more held layers by 0.09 eV (6.0%), where the percentages are of those energies' mean size. The film is taken to be this form of the crystal, though it may grow in another, or be amorphous. The clean slab has no moment in rev-vdW-DF2, but r²SCAN+rVV10 has a magnetic state that is 5 meV an atom lower, which isn't used.", "method": "Plane-wave PAW DFT in our DFT code. rev-vdW-DF2 made the structures and vibrations, from starts that learned potentials proposed, and r²SCAN+rVV10, optB88-vdW and RPBE are single points on those structures. optB88-vdW is close kin to rev-vdW-DF2, so their agreement shows little, and RPBE has no dispersion, so it binds large fragments too weakly. A star marks what is adsorbed. Each fragment is alone in its cell on a clean face, where a film that grows is crowded and rough. Energies are electronic, with no zero-point energy unless they say so. The slab is Al48Ti36, with its lowest 48 atoms held, in a cell of 1.37 nm² by 25 Å, with a dipole correction. Its k-mesh is 2×2 shifted for structures and 3×3 for energies, which are extrapolated from a Gaussian smearing of 0.2 eV. Each energy had a search for lower electronic states. rev-vdW-DF2's also tested for a magnet, and the other methods have spin only where it found one. Wavenumbers are with the slab held still, so by the reduced mass the stretch of a bond to one of its atoms is too low, by up to about half where that atom is much the lighter. Reactants and products are each at their lowest found, and apart, from runs that aren't among those timed here. Atoms count as bonded within 1.22 times the sum of their covalent radii plus 0.1 Å, and hollows of different stacking aren't told apart.", "search": "The learned potential PET-MAD began 32 scans, and refined the lowest, which it also tried at 24 other places. Another learned potential climbed from 32 copies of the lowest tops. DFT tried 2 of the lowest paths, and a lower one may exist. Moves between sites and conformers are taken to be faster than the step. One calculator jumped between all these structures, which is the likely cause of any warning on its trajectory's energy.", "known_errors": ["Against 15 barriers of small molecules on Ru, Rh, Ir and NiAl, derived from measurements (three are those of functionals that match molecular beams, one of them RPBE), the mean absolute error was 0.41 eV (46% of the mean size) in rev-vdW-DF2, 0.50 (55%) in r²SCAN+rVV10, 0.35 (39%) in optB88-vdW and 0.16 (18%) in RPBE. On average rev-vdW-DF2 put the 7 from the gas 0.56 eV (77%) too low, the 5 splittings on the surface 0.29 eV (31%) too low and the 3 recombinations 0.28 eV (22%) too high. In rev-vdW-DF2, 29 differences between them of over 0.2 eV (0.87 on average) were 58% off, and 86% had the right sign. So rev-vdW-DF2 missed our pass mark (0.2 eV and 25%, with differences under 50% off and 85% right in sign). RPBE met it. Trends between faces are barely tested. No measured case had a halogen, a precursor or a large ligand, or was on Mo or a silicide.", "In all 26 whole reactions that were checked against tabulated enthalpies (of metal halides, carbonyls and RuO₄), all four methods put the way from the gaseous precursor to the film too far uphill, by a mean 1.6 to 1.9 eV a molecule (47% to 57% of the mean size). Their spread doesn't show this error, and how it's shared among the steps is unknown.", "A random 162 steps were searched again on PET-MAD alone, about three times as hard and from another seed. In rev-vdW-DF2 its top was over 0.1 eV lower (about 14% of a typical barrier) in 24, and that much higher in 11. Only 10 of the lower ones were converged saddles that lead to the products, and those were at most 0.5 eV lower.", "As a test of the program alone, VASP made r²SCAN+rVV10 single points on the same structures for 1099 steps of smaller fragments without spin. Its barriers differed from our DFT code's by a mean 0.004 eV (0.6% of their mean size), and by at most 0.03."], "outcome": "On the lowest proposed path DFT couldn't converge this step's saddle, so the barrier is only an estimate, which may be too high or too low. The top is no stationary point: DFT relaxed it with its reacting coordinates held where PET-MAD's path was highest, and with springs on any other bond within the adsorbate that was about to part. ", "reaction_energy_eV": {"rev-vdW-DF2": -0.28, "r²SCAN+rVV10": -0.29, "optB88-vdW": -0.27, "RPBE": -0.75, "range": "0.48 eV, 121% of their mean size (0.02 eV without RPBE)", "signs": "agree"}, "in_rev-vdW-DF2": {"apart": {"Ti(CH3C(CH2)CH3)I3*": "Ti to 4 Al and 1 Ti; C to 1 Al (×2); I to 1 Al (×3)", "TiI3*": "Ti to 4 Al and 1 Ti; I to 1 Al (×3)", "CH3C(CH2)CH3*": "no bond to the slab"}, "at_the_top": {"bonds_to_the_slab_Å": {"Ti1–Ti(s)": [2.74], "Ti1–Al(s)": [2.87, 2.94, 2.95, 2.95], "I14–Al(s)": [2.75, 3.26], "I15–Al(s)": [2.75], "I16–Al(s)": [2.81, 3.13]}, "own_bonds_Å": {"C2–C5": 1.35, "C5–C6": 1.5, "C5–C10": 1.5, "Ti1–I14": 2.98, "Ti1–I15": 2.92, "Ti1–I16": 2.95}, "bader_charge_e": -0.98, "bader_charges_e": {"Ti1": 1.01, "C2": -0.14, "C5": -0.02, "C6": 0.01, "C10": 0.01, "I14": -0.64, "I15": -0.67, "I16": -0.64}, "work_function_eV": {"clean": 4.29, "with_it": 4.28}, "d_band_centre_of_the_bonded_atoms_when_clean_eV": 1.13, "moment_of_the_cell_μB": 0.59, "largest_move_of_a_slab_atom_Å": 0.21, "wavenumbers_cm-1": "19i 23 30 34 48 62 69 70 81 83 93 94 107 127 134 157 166 171 188 207 384 421 432 710 805 877 931 950 976 1047 1056 1265 1348 1356 1380 1410 1420 1430 1442 1611 2904 2911 2954 2956 3015 3030 3061 3148", "structure_Å": "Ti1 0.00 0.00 1.52; C2 1.35 -0.86 4.17; H3 0.45 -1.42 4.43; H4 1.38 0.20 4.44; C5 2.46 -1.49 3.73; C6 3.76 -0.78 3.51; H7 3.69 0.30 3.69; H8 4.54 -1.20 4.17; H9 4.13 -0.94 2.48; C10 2.50 -2.98 3.54; H11 3.04 -3.25 2.61; H12 3.07 -3.44 4.36; H13 1.50 -3.43 3.52; I14 1.53 2.35 2.54; I15 -2.15 1.40 2.92; I16 -1.44 -2.38 2.49; Ti(s) -0.12 0.09 -1.22; Al(s) -2.18 -1.30 0.01; Al(s) 2.08 -1.30 0.04; Al(s) -2.16 1.49 0.18; Al(s) 2.12 1.41 0.03; Al(s) 2.03 4.29 -0.03; Al(s) -2.07 -4.15 -0.02"}}, "notes": ["In RPBE the top lies below the reactants or the products, so the barrier is only the rise to the higher of those."], "doubts": ["Some of these results are doubtful; see the notes after them."], "notes_on_the_results": {"doubts": ["The top has a moment, but r²SCAN+rVV10 would make the whole slab a magnet. So that method ran without spin, and its energy includes rev-vdW-DF2's change with spin, of -0.04 eV.", "The top has a moment in RPBE that differs from rev-vdW-DF2's by over 2 μB, so that energy may include the slab's own magnetism."]}, "run_times": ["a search for a fragment's poses with the learned potential PET-MAD (100 atoms): 952 s on 16 vCPUs (Intel Xeon).", "a search for a step's saddles with the learned potential PET-MAD (100 atoms): 3,100 s on 16 vCPUs (Intel Xeon).", "rev-vdW-DF2 search for a saddle and its ends in our DFT code, with the learned potential PET-MAD choosing the steps (100 atoms): 2,137 s on 16 vCPUs (AMD EPYC).", "rev-vdW-DF2 relaxation of a slab in our DFT code (84 atoms): 24 s on 16 vCPUs (AMD EPYC).", "rev-vdW-DF2 single point on a slab in our DFT code, with a search for lower electronic states, 4 runs (84 to 100 atoms): 22 to 842 s each on 16 vCPUs (AMD EPYC, Intel Xeon).", "r²SCAN+rVV10 single point on a slab in our DFT code, with a search for lower electronic states, 2 runs (84 to 100 atoms): 85 to 237 s each on 16 vCPUs (AMD EPYC, Intel Xeon).", "optB88-vdW single point on a slab in our DFT code, with a search for lower electronic states, 2 runs (84 to 100 atoms): 35 to 487 s each on 16 vCPUs (AMD EPYC, Intel Xeon).", "RPBE single point on a slab in our DFT code, with a search for lower electronic states, 2 runs (84 to 100 atoms): 26 to 541 s each on 16 vCPUs (AMD EPYC).", "searches for saddles and their ends with a learned potential, and not DFT (100 atoms): 25 s on one shared H100.", "rev-vdW-DF2 force constants of an adsorbate by finite differences in our DFT code, 3 runs (100 atoms): 610 to 3,426 s each on 16 vCPUs (AMD EPYC, Intel Xeon)."]}